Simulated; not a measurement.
{"formula": "MgIr3Al2", "space_group": "P4/mmm", "property": "Bader charges", "method": {"name": "r²SCAN, with Bader's analysis of the density", "program": "our DFT code", "known_error": "In our tests on over 100 crystals, our DFT code's and VASP's mean charges of an element differed by 0.01 e in the median, and by about 0.3 e at most, in perchlorates, where our DFT code's match a calculation with all the electrons."}, "notes": ["A Bader charge is not an oxidation state: in a salt it's usually smaller, and in an alloy it also counts how the atoms share the space.", "Our own script averages the atoms' charges, and gives any maximum of the density on a bond between two like atoms of a non-metal or metalloid to those atoms.", "Electrons between the atoms, as in an electride, count as an atom's unless the density has a maximum there.", "The values leave out spin–orbit coupling."], "values": {"mean_charges_e": {"Mg": 1.62, "Ir": -2.06, "Al": 2.27}, "mean_basin_volumes_Å3": {"Mg": 4.7, "Ir": 23.2, "Al": 4.2}}, "structure": {"cell": {"a": 3.008, "c": 9.144}, "sites": [["Mg", "1a", 0, 0, 0], ["Ir", "1d", 0.5, 0.5, 0.5], ["Ir", "2h", 0.5, 0.5, 0.1789], ["Al", "2g", 0, 0, 0.3323]], "relaxed_in": "r²SCAN", "starting_structure": "a calculated one from the Alexandria database"}, "ground_state": {"method": "r²SCAN", "program": "our DFT code", "energy_above_hull_meV_per_atom": 5, "magnetic_order": "none"}, "notes_on_the_results": {"notes": ["The remaining notes are on the crystal's structure and ground state.", "The crystal lies 5 meV per atom above another structure of this formula, one built by analogy with a form of Sc₂MgIr₃, in space group Cmmm."]}, "run_times": {"this_property": ["Our DFT code, r²SCAN single point with Bader charges (6 atoms, 1,024 k-points): 12 s on 4 vCPUs (AMD EPYC)."]}}